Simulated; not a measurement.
{"formula": "La6Ge2PSe3", "space_group": "C2/m", "property": "orbital make-up of the electronic states", "method": {"name": "r²SCAN+rVV10, with Löwdin's projections of the states", "program": "our DFT code", "known_error": "In our tests on 61 crystals, our DFT code and VASP agreed within 0.05 eV on a centre and 1 point on a share nine times in ten, but another choice of orbitals often changes a share by 10 to 60% of itself, and typically moves a centre by 0.1 eV, or by 0.3 for an early metal's d and 0.7 for a metal's p."}, "notes": ["Our DFT code projects the states on free atoms' orbitals, made orthogonal by Löwdin's method, and our own script averages over energy, so counts and shares are approximate.", "A shell's centre is the mean energy of the middle 80% of its filled states, over all its element's atoms, and its marks are the means around their 10% and 90% points. Its count includes its share of the bonds, so a formally empty shell has one too.", "Energies are from the Fermi level, and states are counted down to −12 eV, or −17 for La 5d, Ge 4s, Ge 4p, P 3p and Se 4p. A shell may have gaps between its marks, so its centre is a mean and needn't be a level. Weight in a distant band can pull a mark far out, and the centre too.", "Densities of states are of both spins, and are converged to about 5%, except beside narrow peaks and in dips. Those at the Fermi level are averaged over about 0.1 eV, so beside a steep edge they take in its tail.", "The rest of the states lies in shells that aren't named, such as most elements' outer s, or in no orbital, as between the atoms. Most metals' empty p shells aren't projected on, so their neighbours' counts and shares take in part of that weight.", "The d shell of La is wide enough to take in part of the neighbours' states, so its weight in the filled states and at the Fermi level can be too high.", "The f shell of La is empty in the free atom, so its count is mixed in from other states, and its weight in the filled states and at the Fermi level depends much on the projection.", "These states are calculated without spin–orbit coupling, which would split Se 4p."], "values": {"filled_shells": {"La 5d": {"electrons_per_atom": 1.9, "centre_eV": null, "lower_mark_eV": null, "upper_mark_eV": -0.7}, "La 4f": {"electrons_per_atom": 0.2, "centre_eV": -1.94, "lower_mark_eV": -4.5, "upper_mark_eV": -0.5}, "Ge 4s": {"electrons_per_atom": 1.3, "centre_eV": -7.47, "lower_mark_eV": -7.6, "upper_mark_eV": -6.9}, "Ge 4p": {"electrons_per_atom": 3.0, "centre_eV": -1.17, "lower_mark_eV": -1.8, "upper_mark_eV": -0.8}, "P 3p": {"electrons_per_atom": 3.8, "centre_eV": -2.42, "lower_mark_eV": -3.1, "upper_mark_eV": -2.1}, "Se 4p": {"electrons_per_atom": 4.5, "centre_eV": -3.86, "lower_mark_eV": -4.4, "upper_mark_eV": -3.1}}, "states_at_the_fermi_level_per_eV_per_atom": 0.22, "mean_states_per_eV_per_atom_in_ranges_from_the_fermi_level": {"−1.5 to 0 eV": 0.64, "−0.3 to 0 eV": 0.19, "0 to 0.3 eV": 0.3, "0 to 1.5 eV": 0.57}, "shares_at_the_fermi_level_percent": {"La 5d": 71, "La 4f": 10, "Ge 4p": 9, "Se 4p": 5, "P 3p": 2, "the rest": 4}, "states_at_the_fermi_level_per_eV_per_atom_of_its_element": {"La 5d": 0.31, "La 4f": 0.042, "Ge 4s": 0.001, "Ge 4p": 0.12, "P 3p": 0.041, "Se 4p": 0.04}}, "structure": {"cell": {"a": 18.982, "b": 4.349, "c": 8.705, "beta": 103.41}, "sites": [["La", "4i", 0.1633, 0, 0.0882], ["La", "4i", 0.1687, 0, 0.5776], ["La", "4i", 0.4973, 0, 0.7589], ["Ge", "4i", 0.3346, 0, 0.6694], ["P", "2a", 0, 0, 0], ["Se", "2c", 0, 0, 0.5], ["Se", "4i", 0.3338, 0, 0.1663]], "relaxed_in": "r²SCAN+rVV10", "starting_structure": "a calculated one from the Alexandria database"}, "ground_state": {"method": "r²SCAN+rVV10", "program": "our DFT code", "energy_above_hull_meV_per_atom": 0, "magnetic_order": "none"}, "notes_on_the_results": {"notes": ["Part of La 5d lies far down, among the s bands, which pull its lower mark down to −7.8 eV, and can pull its centre too, which comes out at −2.60 eV, so neither is given as a value.", "Within 1.5 eV of the Fermi level the density of states, per eV and atom and averaged over about 0.1 eV, is highest (1.48) at −1.10 eV. It stays above half of that from −1.58 to −0.78 eV, which reaches beyond those 1.5 eV. Within 1.5 eV of the Fermi level it is lowest (0.11) at −0.45 eV."]}, "run_times": {"this_property": ["Our DFT code, r²SCAN+rVV10 single point with density of states (12 atoms, 405 k-points, 2,048-point k-mesh for the density of states): 2.0 min on 16 vCPUs (AMD EPYC)."]}}